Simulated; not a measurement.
{"formula": "Ba4SrO5", "space_group": "I4/m", "property": "dielectric response", "method": {"name": "r²SCAN perturbation theory, at 0 K", "program": "dft", "known_error": "In our tests against measurements, in r²SCAN, electronic permittivities of main-group and closed-shell compounds were typically 4% too high (65 crystals), and static ones over 40 were from 6 to 130% too high, the largest worst (8, mostly measured at room temperature)."}, "notes": ["The indices and the reflectance, at normal incidence, hold well below the gap and above the vibrations, and the polarisability is by Clausius and Mossotti's relation. A single permittivity is a mean over directions, and the single index and the reflectance follow from the mean electronic permittivity. The principal indices are listed lowest first, and the birefringence is their spread.", "Tensors have x along a and y in the plane of a and b, and a Born tensor is that of the atom at its site's listed position, with a row for each direction of the field. An element's sites are numbered in the structure's order.", "The listed frequencies are harmonic, at Γ and transverse, with each degenerate set given once. Stability away from Γ wasn't calculated.", "The remaining notes are on the crystal's structure and ground state.", "The gap in r²SCAN is typically 20 to 30% too narrow, by our tests."], "structure": {"cell": {"a": 8.648, "c": 5.472}, "sites": [["Ba", "8h", 0.2024, 0.3985, 0], ["Sr", "2a", 0, 0, 0], ["O", "2b", 0, 0, 0.5], ["O", "8h", 0.0953, 0.7137, 0]], "relaxed_in": "r²SCAN", "starting_structure": "a calculated one from the Alexandria database"}, "values": {"static_permittivity": 51.5, "electronic_permittivity": 3.83, "ionic_permittivity": 47.6, "refractive_index": 1.96, "principal_refractive_indices": [1.956, 1.956, 1.96], "birefringence": 0.004, "reflectance_below_the_gap": 0.105, "electronic_polarisability_Å3_per_formula_unit": 23.7, "static_permittivity_tensor": [[43.9, 0, 0], [0, 43.9, 0], [0, 0, 66.6]], "electronic_permittivity_tensor": [[3.83, 0, 0], [0, 3.83, 0], [0, 0, 3.84]], "born_charges_e": [{"site": "Ba", "mean": 2.72, "tensor": [[2.72, 0.09, 0], [0.08, 2.68, 0], [0, 0, 2.75]]}, {"site": "Sr", "mean": 2.39, "tensor": [[2.44, -0.01, 0], [0.01, 2.44, 0], [0, 0, 2.3]]}, {"site": "O1", "mean": -2.62, "tensor": [[-2.81, 0.04, 0], [-0.04, -2.81, 0], [0, 0, -2.24]]}, {"site": "O2", "mean": -2.66, "tensor": [[-2.74, -0.1, 0], [-0.07, -2.47, 0], [0, 0, -2.77]]}], "infrared_active_frequencies_cm-1": [71, 86, 124, 125, 152, 208, 231, 309], "permittivity_that_each_adds": [14.3, 7.34, 5.62, 16.8, 2.11, 0.98, 0.46, 0.07], "other_optical_frequencies_cm-1": [84, 85, 101, 106, 127, 129, 182, 183, 187, 198, 292, 298], "highest_polar_longitudinal_frequency_cm-1": 421}, "ground_state": {"method": "r²SCAN", "program": "dft", "energy_above_hull_meV_per_atom": 15, "magnetic_order": "none"}, "notes_on_the_results": {"notes": ["Of the 47.6 that the ions add to the mean permittivity, 16.8 comes from the vibration at 125 cm⁻¹ (kinetic energy 63% O and 33% Ba), 14.3 from that at 71 cm⁻¹ (58% O and 42% Sr) and 7.34 from that at 86 cm⁻¹ (70% Ba, 15% O and 15% Sr). The polar vibrations' mean frequency, weighted by what each adds and taken over inverse squares, is 94 cm⁻¹.", "The lowest optical vibration's kinetic energy is 58% O and 42% Sr, and the highest one's 98% O.", "The structure's symmetry forbids piezoelectricity."]}, "run_times": {"this_property": ["r²SCAN DFPT Γ-point phonons, permittivity and Born charges with their ground state (10 atoms, 96 k-points, further k-points of its own for the field's response): 28 s on 16 vCPUs (AMD EPYC)."]}}